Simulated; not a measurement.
{"formula": "CoRh4Ga5", "space_group": "P4/mmm", "property": "relaxed structure and formation energy", "method": {"name": "r²SCAN", "program": "dft", "known_error": "On magnetic metals in our tests, it missed measured formation enthalpies by 0.08 eV per atom and volumes by 2% on average. Its competing phases and elements may have used any of our builds. Put on one zero, their energies agreed within 0.13 meV per atom in nine of ten, but about one magnetic run in fifty ended in another state."}, "notes": ["A learned potential took the relaxation's first steps, and DFT finished it. No distortion of lower symmetry was looked for, except any that an order of spins or orbitals brings, so the crystal may be unstable against one.", "The hull is built from a list of measured and predicted phases of these elements, in the same method. Most of those were relaxed by a learned potential and then loosely by DFT, which in a few left the potential's cell as it was.", "In our tests the cohesive energies of 22 transition metals missed by 0.4 eV per atom on average, and a compound carries its elements' errors in proportion.", "The states at the Fermi level are averaged over about 0.1 eV.", "A label such as Rh1 counts that element's sites, in the structure's order.", "The formation energy is relative to ferromagnetic fcc Co (lower in r²SCAN than its usual form), fcc Rh and α-Ga.", "Our list of phases has no other structure of this formula, so none was compared.", "r²SCAN puts the magnetic metals Cr, Fe and Co too low in energy beside many of their compounds, so one that has been made can seem unstable, most of all where that element is among its competing phases. In our tests, the formation energies of CoSb, Co₂P, Zr₂Co, HfCo₂, FeGe, FeSi and Cr₃Si lay about 0.1 to 0.2 eV per atom above measured ones, but those of Pt's alloys with Cr or Fe (CrPt₃, FePt, FePt₃ and Fe₃Pt) lay about as far below.", "r²SCAN can give a metal moments that are too large, or that the real one lacks, and can choose the wrong order."], "caution": "Some of these results are doubtful; see the notes after them.", "structure": {"cell": {"a": 2.976, "c": 14.918}, "sites": [["Co", "1a", 0, 0, 0], ["Rh", "2g", 0, 0, 0.1959], ["Rh", "2g", 0, 0, 0.3988], ["Ga", "1d", 0.5, 0.5, 0.5], ["Ga", "2h", 0.5, 0.5, 0.0909], ["Ga", "2h", 0.5, 0.5, 0.2956]], "relaxed_in": "r²SCAN", "before_relaxation": {"source": "a calculated one from the Alexandria database", "space_group": "P4/mmm", "cell": {"a": 3.018, "c": 14.955}, "sites": [["Co", "1a", 0, 0, 0], ["Rh", "2g", 0, 0, 0.194], ["Rh", "2g", 0, 0, 0.398], ["Ga", "1d", 0.5, 0.5, 0.5], ["Ga", "2h", 0.5, 0.5, 0.0906], ["Ga", "2h", 0.5, 0.5, 0.2952]]}}, "values": {"formation_energy_eV_per_atom": -0.619, "energy_above_hull_meV_per_atom": 0, "cohesive_energy_eV_per_atom": 4.69, "band_gap_eV": 0.0, "states_at_fermi_level_per_eV_per_atom": 0.27, "unenhanced_sommerfeld_coefficient_mJ_per_K2_per_mol_of_atoms": 0.63, "density_g_per_cm3": 10.3, "volume_Å3_per_atom": 13.21, "magnetic_order": "ferromagnetic", "kind_of_order_is_decided_in_this_method": false, "net_moment_μB_per_formula_unit": 1.09, "dimensions_of_bonding": 3, "is_polar": false, "nearest_neighbours_Å": {"Co–Ga": 2.5, "Rh–Ga": 2.58}, "neighbours": {"Co": "8 Ga at 2.50 Å and 2 Rh at 2.92 Å", "Rh1": "8 Ga (4 at 2.58 and 4 at 2.62 Å), 1 Co at 2.92 Å and 5 Rh (4 at 2.98 and 1 at 3.03 Å)", "Rh2": "8 Ga (4 at 2.59 and 4 at 2.61 Å) and 6 Rh (4 at 2.98, 1 at 3.02 and 1 at 3.03 Å)", "Ga1": "8 Rh at 2.59 Å and 6 Ga (4 at 2.98 and 2 at 3.05 Å)", "Ga2": "4 Co at 2.50 Å, 4 Rh at 2.62 Å and 6 Ga (1 at 2.71, 4 at 2.98 and 1 at 3.05 Å)", "Ga3": "8 Rh (4 at 2.58 and 4 at 2.61 Å) and 6 Ga (4 at 2.98 and 2 at 3.05 Å)"}, "shortest_distances_of_other_pairs_Å": {"Co–Co": 2.98}, "lowest_mixture_of_other_formulas": [{"formula": "RhGa", "space_group": "Pm-3m", "share_of_atoms": 0.8, "formation_energy_eV_per_atom": -0.727, "structure_is_from": "the Materials Project"}, {"formula": "CoGa", "space_group": "Pm-3m", "share_of_atoms": 0.2, "formation_energy_eV_per_atom": -0.189, "structure_is_from": "the Materials Project"}], "energy_above_that_mixture_meV_per_atom": 0}, "notes_on_the_results": {"notes": ["The relaxed crystal is itself among the listed phases, one from Alexandria.", "The magnetic order is undecided, since the lowest states are too close to rank with confidence."]}, "run_times": {"relaxation_and_ground_state": ["The learned potential PET-OMat, first guess at the structure, which DFT may not use (10 atoms): 11 s on 4 vCPUs (AMD EPYC).", "r²SCAN single point, 7 runs (10 atoms): from 10 s (507 k-points, light settings) to 39 s (676 k-points, spin-polarised) on 4 vCPUs (AMD EPYC), summing to 2.3 min.", "r²SCAN single point, 11 runs (spin-polarised): from 15 s (20 atoms, 196 k-points, light settings) to 64 s (40 atoms, 128 k-points, light settings) on 16 vCPUs (AMD EPYC), summing to 4.8 min.", "r²SCAN relaxation, 5 runs (spin-polarised): from 13 s (10 atoms, 288 k-points, 6 steps) to 47 s (20 atoms, 392 k-points, 4 steps) on 16 vCPUs (AMD EPYC), summing to 2.4 min.", "r²SCAN single point with band energies (10 atoms, 784 k-points, bands at 169 k-points, spin-polarised): 13 s on 16 vCPUs (AMD EPYC).", "Together these used 2.1 vCPU-hours."]}}